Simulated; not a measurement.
{"formula": "Sr4Fe2WMoO12", "space_group": "P-1", "property": "dielectric response", "method": {"name": "r²SCAN+U (U = 2.5 eV on Fe, 3 eV on W and 2.7 eV on Mo) finite displacements for the vibrations and the Born charges, by forces and Berry phases, and PBEsol+U (U = 3.5 eV on Fe, 4.38 eV on Mo and 6.2 eV on W) perturbation theory for the electronic permittivity, at 0 K, in its magnetic order", "program": "dft", "known_error": "In our tests on magnetic insulators, nearly all with a U, PBEsol's electronic permittivity on its own structures was typically 17% above the measured one (17 crystals, whose mean errors ran from 5 to 40%), and in CrN, where it stood in as it does here, both permittivities were about 35% above those of one measured film, but no tested crystal had a moment on a 4d or 5d metal."}, "notes": ["The indices and the reflectance, at normal incidence, hold well below the gap and above the vibrations, and the polarisability is by Clausius and Mossotti's relation. A single permittivity is a mean over directions, and the single index and the reflectance follow from the mean electronic permittivity. The principal indices are listed lowest first, and the birefringence is their spread.", "Tensors have x along a and y in the plane of a and b, and a Born tensor is that of the atom at its site's listed position, with a row for each direction of the field. An element's sites are numbered in the structure's order.", "The listed frequencies are harmonic, at Γ and transverse, with each degenerate set given once. Stability away from Γ wasn't calculated.", "The values leave out spin–orbit coupling.", "The remaining notes are on the crystal's structure and ground state.", "The gap in r²SCAN+U may be too narrow, but a U on Mo or W can also open a gap in a crystal that is really a metal.", "r²SCAN+U can choose the wrong magnetic order, or give one to a crystal that really has none."], "caution": "Some of these results are doubtful; see the notes after them.", "values": {"static_permittivity": 36.4, "electronic_permittivity": 8.12, "ionic_permittivity": 28.2, "refractive_index": 2.85, "principal_refractive_indices": [2.617, 2.898, 3.019], "birefringence": 0.402, "reflectance_below_the_gap": 0.231, "electronic_polarisability_Å3_per_formula_unit": 41.8, "static_permittivity_tensor": [[39.2, -2.2, -1.4], [-2.2, 33.3, -1.3], [-1.4, -1.3, 36.6]], "electronic_permittivity_tensor": [[8.75, 0.36, -0.06], [0.36, 8.76, 0.04], [-0.06, 0.04, 6.85]], "born_charges_e": [{"site": "Sr1", "mean": 2.63, "tensor": [[2.54, -0.04, -0.01], [0.13, 2.68, -0.02], [-0.01, 0.01, 2.66]]}, {"site": "Sr2", "mean": 2.47, "tensor": [[2.55, 0.07, 0.05], [0.05, 2.48, 0.09], [-0.03, -0.03, 2.38]]}, {"site": "Fe", "mean": 5.07, "tensor": [[5.27, 0.5, -0.13], [-0.42, 5.49, -0.39], [0.06, -0.02, 4.44]]}, {"site": "W", "mean": 8.45, "tensor": [[8.24, -0.14, 0.06], [0.08, 7.67, 0.23], [-0.15, -0.27, 9.43]]}, {"site": "Mo", "mean": 4.23, "tensor": [[5.24, -0.23, 0.07], [-0.04, 3.97, -1.12], [-0.15, -0.81, 3.48]]}, {"site": "O1", "mean": -2.61, "tensor": [[-3.31, 0.72, -1.11], [1.04, -2.26, 0.97], [-0.63, 0.48, -2.26]]}, {"site": "O2", "mean": -2.92, "tensor": [[-3.1, 0.93, -1.2], [0.85, -2.5, 0.8], [-1.48, 1.14, -3.15]]}, {"site": "O3", "mean": -2.94, "tensor": [[-1.91, -0.13, -0.07], [-0.13, -3.59, -1.39], [-0.11, -1.83, -3.32]]}, {"site": "O4", "mean": -2.45, "tensor": [[-1.78, -0.12, -0.02], [0.12, -3.55, -1.06], [-0.02, -0.51, -2.03]]}, {"site": "O5", "mean": -2.92, "tensor": [[-3.58, -0.89, 1.25], [-0.74, -2.13, 0.55], [1.64, 0.83, -3.06]]}, {"site": "O6", "mean": -2.66, "tensor": [[-3.43, -0.86, 1.17], [-0.91, -2.43, 0.89], [0.74, 0.47, -2.11]]}], "infrared_active_frequencies_cm-1": [78, 90, 109, 124, 130, 150, 156, 167, 197, 225, 231, 239, 246, 255, 259, 265, 283, 294, 315, 317, 325, 354, 364, 422, 533, 544, 581, 586, 593, 734], "permittivity_that_each_adds": [0.39, 1.01, 0.48, 3.84, 3.47, 1.47, 0.51, 0.05, 0.06, 2.9, 4.14, 0.29, 2.91, 0.98, 2.08, 0.46, 0.11, 0.0, 0.27, 0.28, 0.53, 0.03, 0.0, 0.01, 0.05, 0.08, 0.6, 0.63, 0.57, 0.04], "other_optical_frequencies_cm-1": [47, 57, 96, 107, 122, 131, 139, 142, 167, 182, 191, 223, 253, 254, 261, 325, 361, 407, 434, 444, 452, 539, 579, 600, 612, 726, 834], "highest_polar_longitudinal_frequency_cm-1": 752}, "structure": {"cell": {"a": 5.577, "b": 5.627, "c": 9.659, "alpha": 89.69, "beta": 73.44, "gamma": 60.22}, "sites": [["Sr", "2i", 0.2462, 0.3732, 0.1329], ["Sr", "2i", 0.2526, 0.8708, 0.6183], ["Fe", "2i", 0.494, 0.7553, 0.2572], ["W", "1a", 0, 0, 0], ["Mo", "1g", 0, 0.5, 0.5], ["O", "2i", 0.2436, 0.326, 0.628], ["O", "2i", 0.2444, 0.8263, 0.119], ["O", "2i", 0.2129, 0.655, 0.8678], ["O", "2i", 0.22, 0.1288, 0.361], ["O", "2i", 0.2678, 0.1097, 0.8936], ["O", "2i", 0.2885, 0.5931, 0.3829]], "relaxed_in": "r²SCAN+U (U = 2.5 eV on Fe, 3 eV on W and 2.7 eV on Mo)", "starting_structure": "a calculated one from the Materials Project"}, "ground_state": {"method": "r²SCAN+U", "program": "dft", "energy_above_hull_meV_per_atom": 1, "magnetic_order": "antiferromagnetic"}, "notes_on_the_results": {"notes": ["Perturbation theory here doesn't take r²SCAN with spin, so the electronic permittivity is PBEsol+U's, on the same structure. HSE06 gave no electronic permittivity. The response to a field didn't converge with the k-points of our usual mesh, and no finer one was run. So PBEsol stood in for HSE06, with a U of 3.5 eV on Fe, 4.38 eV on Mo and 6.2 eV on W. In our tests PBEsol+U's value was 8 to 34% above HSE06's in seven magnets, and 81% in one with a narrow gap, so it doesn't compare well with another crystal's in HSE06.", "Of the 28.2 that the ions add to the mean permittivity, 4.14 comes from the vibration at 231 cm⁻¹ (kinetic energy 62% O and 25% Fe), 3.84 from that at 124 cm⁻¹ (61% Sr, 23% O and 13% W) and 3.47 from that at 130 cm⁻¹ (60% Sr, 24% O and 14% W). The lowest vibration that adds 0.1 or more is at 78 cm⁻¹ (53% Sr, 20% O and 16% W), and adds 0.39. The polar vibrations' mean frequency, weighted by what each adds and taken over inverse squares, is 166 cm⁻¹.", "The lowest optical vibration's kinetic energy is 94% O, and the highest one's 100% O.", "With so narrow a gap the electronic permittivity can be far off.", "The structure's symmetry forbids piezoelectricity.", "For comparison, the crystal was relaxed again and calculated wholly in PBEsol, with a U of 3.5 eV on Fe, 4.38 eV on Mo and 6.2 eV on W. Its volume there is 1.2% smaller. Its gap on the k-mesh is then 0.19 eV. That gives a mean electronic permittivity of 8.78 and a static one of 38.8, with the lowest vibration at 47 cm⁻¹. That relaxation, and any run in PBEsol with phonons or Berry phases, count in this record's times, but not in its values.", "A separate calculation in HSE06, on the structure that is given, and free to go on to a finer k-mesh, gave a mean electronic permittivity of 6.79."]}, "run_times": {"this_property": ["r²SCAN+U finite-difference Γ-point phonons with their ground state (40 atoms, 84 k-points, spin-polarised): 7.8 h on 16 vCPUs (Intel Xeon).", "r²SCAN+U single point with Berry-phase polarisation, 61 runs (40 atoms, 98 k-points, spin-polarised): 82 s to 7.0 min each on 16 vCPUs, summing to 4.3 h.", "HSE06 single point (40 atoms, 16 k-points, spin-polarised): 45 min on 16 vCPUs (Intel Xeon).", "HSE06 DFPT permittivity and Born charges with their ground state (40 atoms, 16 k-points, spin-polarised): 95 min on 32 vCPUs (Intel Xeon).", "PBEsol+U single point, 7 runs (40 atoms, spin-polarised): from 17 s (24 k-points) to 96 s (84 k-points) on 16 vCPUs, summing to 5.8 min.", "PBEsol+U search for the lowest filling of the orbitals (40 atoms, 9 k-points, spin-polarised, light settings): 4.7 min on 4 vCPUs (Intel Xeon).", "PBEsol+U single point with band energies, 5 runs (40 atoms, 84 k-points, spin-polarised): from 51 s (bands at 44 k-points) to 3.9 min (bands at 163 k-points) on 16 vCPUs, summing to 12 min.", "PBEsol+U DFPT permittivity and Born charges with their ground state (40 atoms, 84 k-points, further k-points of its own for the field's response, spin-polarised): 28 min on 16 vCPUs (Intel Xeon).", "PBEsol+U relaxation (40 atoms, 40 k-points, spin-polarised, 9 steps): 2.8 min on 16 vCPUs (Intel Xeon).", "PBEsol+U DFPT Γ-point phonons, permittivity and Born charges with their ground state (40 atoms, 84 k-points, further k-points of its own for the field's response, spin-polarised): 2.8 h on 16 vCPUs (Intel Xeon).", "Together these used 316 vCPU-hours."]}}